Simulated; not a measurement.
{"formula": "GaOF", "space_group": "Pmmn", "property": "band gap under pressure", "method": {"name": "r²SCAN+rVV10, from cells of slightly less and more volume with the shape and atoms relaxed, at 0 K", "program": "dft", "known_error": "In our tests of r²SCAN on nine mostly stiff crystals without moments, the gap's dE/d ln V was on average 1.0 eV from the measured one and its dE/dP 7 meV per GPa, though a soft crystal's error per GPa can be many times that."}, "notes": ["Its molecules, chains or layers are only weakly bound to one another, so the modulus, and any slope per GPa, is rough.", "The remaining notes are on the crystal's structure and ground state.", "The gap in r²SCAN+rVV10 is typically 20 to 30% too narrow, by our tests."], "caution": "The crystal's structure or ground state is in some doubt; see the notes after the results.", "values": {"gap_slope_with_pressure_meV_per_GPa": 26.4, "gap_slope_with_log_volume_eV": -1.48, "least_direct_gap_slope_with_log_volume_eV": -1.48, "hydrostatic_bulk_modulus_GPa": 56.1}, "structure": {"origin_choice": 2, "cell": {"a": 2.99, "b": 3.767, "c": 5.652}, "sites": [["Ga", "2a", 0.25, 0.25, 0.1579], ["O", "2b", 0.25, 0.75, 0.0873], ["F", "2b", 0.25, 0.75, 0.6277]], "relaxed_in": "r²SCAN+rVV10", "starting_structure": "a guess, made by putting other elements into a known structure and scaling its cell"}, "ground_state": {"method": "r²SCAN+rVV10", "program": "dft", "energy_above_hull_meV_per_atom": 64, "band_gap_eV": 3.9, "magnetic_order": "none"}, "notes_on_the_results": {"notes": ["With 2% less and more volume (steps of 0.02 in ln V), and the shape and atoms relaxed, the pressure changes by +1.28 and −0.97 GPa, which is a bulk modulus of 56.1 GPa. Each 1% of volume changes a by 0.05%, b by 0.11% and c by 0.85%.", "The r²SCAN+rVV10 gap changes by +34 meV when squeezed and by −26 meV when stretched, so dE/d ln V is −1.48 eV and dE/dP is 26.4 meV per GPa.", "The gap stays direct, so the least direct gap has nearly the same slope.", "The remaining notes are on the crystal's structure and ground state.", "The crystal's relaxation moved far from the starting structure.", "Another structure of this formula, one from OQMD in space group P4_12_12, lies 48 meV per atom below the crystal."]}, "run_times": {"this_property": ["r²SCAN+rVV10 relaxation in a fixed cell, 6 runs (6 atoms, 600 k-points): from 6 s (2 steps) to 8 s (4 steps) on 16 vCPUs (Intel Xeon), summing to 43 s.", "r²SCAN+rVV10 single point with band energies, 3 runs (6 atoms, bands at 87 k-points): from 8 s (144 k-points) to 8 s (120 k-points) on 4 vCPUs (Intel Xeon), summing to 24 s.", "Together these used 13 vCPU-minutes."]}}